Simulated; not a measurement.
{"formula": "Cu2HfTe2Se", "space_group": "C2/m", "property": "point defect", "of": {"defect": "Hf vacancy"}, "method": {"name": "r²SCAN supercell at one k-point, searched from several starting structures in PBEsol, corrected for its size, and set against HSE06's band edges", "program": "VASP 6.6.1, with our DFT code for the band edges and the permittivity, and pydefect 0.10.1 for the correction"}, "notes": ["Charges from +2 to −4 were calculated, in a supercell of 48 atoms whose images lie 10.8 Å apart. There, at one mean-value k-point, away from Γ, VASP relaxed 50 defect structures with PBEsol, and then, with r²SCAN, the best at each charge that the defect held. A relaxation stops, often at its first step in the second functional, once it is predicted to gain under 4 meV more in the first or 8 meV in the second, and that gain is counted. One that runs out of steps may have up to 50 meV left. The size correction (after Kumagai and Oba) uses a static permittivity of 11 to 20 by axis.", "At a charge of −2 or above, the vacancy's holes can bond the anions around it in many ways. So further starting structures brought those anions together, or moved one towards the empty site. The most promising new structures, if any, were also relaxed in r²SCAN, and count where it finds them clearly lower. A still lower one isn't ruled out.", "The remaining notes are on the crystal's structure and ground state.", "r²SCAN puts Cu's and Ag's filled d levels too high, so such a compound's gap is typically 0.6 to 1.1 eV too narrow, and can close."], "caution": "Some of these results are doubtful; see the notes after them.", "values": {"host_band_gap_eV": 0.89, "stable_charges": [0, -2, -3], "further_charges_may_be_stable": true, "transition_levels": [{"charges": "0/-2", "above_valence_band_eV": 0.13, "below_conduction_band_eV": 0.76}, {"charges": "-2/-3", "above_valence_band_eV": 0.29, "below_conduction_band_eV": 0.59}], "formation_energy_with_fermi_level_at_valence_band_top_eV": {"0": 2.53, "-1": 2.69, "-2": 2.79, "-3": 3.08, "-4": 4.29}, "formation_energy_with_fermi_level_in_mid_gap_eV": 1.75, "growth_for_these_energies": {"favours_the_defect": "most", "chemical_potentials_from_elements_at_0_K_eV": {"Hf": -2.68}, "in_equilibrium_with": ["the phases into which the crystal would decompose, in its place", "elemental Cu", "solid Cu₇Te₄ from OQMD", "solid Cu₂HfTe₃ from the Materials Project"]}, "unpaired_electrons": {"0": 0, "-2": 2, "-3": 1}}, "structure": {"cell": {"a": 19.885, "b": 4.021, "c": 7.238, "beta": 98.39}, "sites": [["Cu", "4i", 0.0451, 0, 0.1569], ["Cu", "4i", 0.287, 0, 0.5761], ["Hf", "4i", 0.3579, 0, 0.9488], ["Te", "4i", 0.2498, 0, 0.2166], ["Te", "4i", 0.419, 0, 0.6294], ["Se", "4i", 0.083, 0, 0.854]], "relaxed_in": "r²SCAN", "starting_structure": "a calculated one from the Open Quantum Materials Database"}, "ground_state": {"method": "r²SCAN", "program": "our DFT code", "energy_above_hull_meV_per_atom": 14, "magnetic_order": "none"}, "notes_on_the_results": {"notes": ["Aligned by the mean electrostatic potential, HSE06's valence-band top lies 0.31 eV below r²SCAN's, and its conduction-band bottom 0.09 eV above r²SCAN's, whose gap is 0.49 eV with the supercell's settings. These values leave out spin–orbit coupling, which narrows the ground state's gap by 0.09 eV. Unless it is said below, a deep level stays put while those edges move, so its depth changes by that edge's shift.", "The level (0/−2) takes more than one electron at once, but there the charge −1 lies 0.03 eV higher, so near that a negative U isn't shown. At a charge of −2 the hole has a wide orbital made of the band's own states, so that hole's energy is counted from the valence-band top, and moves with it from r²SCAN to HSE06.", "At a charge of −3, with one unpaired electron and 37% of the atoms' spin on one Te, its 2 nearest Se (at first 2.64 Å away) move about 0.05 Å outwards, its 4 nearest Te (at first 2.76 to 3.10 Å away) move about 0.05 Å inwards, and its 3 nearest Cu (at first 2.86 to 2.96 Å away) move by up to 0.1 Å outwards and 0.1 Å inwards. At a charge of −2, with two unpaired electrons, its 2 nearest Se (at first 2.64 Å away) move about 0.05 Å outwards, its 4 nearest Te (at first 2.76 to 3.10 Å away) move about 0.05 Å inwards, and its 3 nearest Cu (at first 2.86 to 2.96 Å away) move by up to 0.1 Å outwards and 0.1 Å inwards. At a charge of 0, one Te atom nearby moves 2.2 Å, into the empty site, and then has 3 Cu at 2.76 to 2.81 Å, 2 Se at 2.90 Å and 2 Te at 3.24 Å.", "These energies put the crystal 14 meV per atom above its competing phases of other formulas, which is within the functional's error, so it is taken as level with them, which narrows the chemical potentials' range or fixes them.", "The following capture's numbers are only for information, and aren't settled, since a carrier has a wide orbital, which so small a cell confines. At a charge of −2 the defect can capture an electron from the conduction-band bottom, which frees 0.60 eV. The atoms then move, by 1.2 amu^½ Å in mass-weighted distance, and give 0.07 eV to phonons, so the emission peaks at 0.53 eV. Of that relaxation, 0.04 eV is the correction for the cell's size, mostly for the ions' polarisation beyond it. The motion and its forces are only those within the cell. They relax too little within the cell for the phonons' energy to be told from noise, but by a classical estimate the band is 0.14 eV wide at half its height at 300 K. As it came, that energy is 18 meV, for a Huang–Rhys factor of 3.7, which is only for information. The two states' parabolas cross 1.1 eV up, which is the classical barrier to capture without light. Any error in HSE06's gap passes into these energies.", "With the Fermi level at the conduction-band bottom, Cu on Hf's site and a distant vacancy of Cu together cost 0.8 eV less, so there this vacancy may turn into such a pair. The closed shell at a charge of −4 didn't come out stable, but may be, since in r²SCAN the size correction and the valence-band top's move to HSE06's come to over two thirds of its level's height.", "These numbers aren't settled, and are only for information. With the Fermi level at the valence-band top, the formation energy came out at 5.14 eV at a charge of +1.", "With the Fermi level at the valence-band top, the formation energy is 4.64 eV at a charge of +2. By these runs that charge is never stable, and in a larger cell the defect may not keep it.", "The size correction reaches 2.8 eV, so the energy at a charge of −3 and −4 is less sure. Each charge's spin was chosen at a k-point that splits degenerate levels, and in PBEsol unless another came close there, so a higher one may be the true one. At a charge of 0 it has in effect become Te on Hf's site beside a vacancy of Te. No barrier to that change was calculated, so a plain vacancy may persist, with other levels. Only the nearest neighbours are listed, so longer bonds may be left out."], "on_the_method": {"known_error": "This sort of defect wasn't checked systematically, but donors' levels deeper than 0.1 eV were 0.4 eV from measured ones on average, and anion vacancies' 0.6 eV; formation energies were 0.5 eV off for Schottky and Frenkel pairs, nearly all in halides, and a like calculation of neutral oxygen vacancies was 0.8 eV off."}}, "run_times": {"this_property": ["Our DFT code, r²SCAN single point (12 atoms, 36 k-points): 14 s on 4 vCPUs (AMD EPYC).", "Our DFT code, HSE06 single point with band energies (12 atoms, 64 k-points, bands at 4 k-points): 6.8 min on 16 vCPUs (AMD EPYC).", "Our DFT code, HSE06 single point (12 atoms, 64 k-points): 3.2 min on 16 vCPUs (AMD EPYC).", "Our DFT code, r²SCAN single point with band energies (12 atoms, 80 k-points, bands at 4 k-points): 19 s on 4 vCPUs (AMD EPYC).", "Our DFT code, r²SCAN DFPT Γ-point phonons, permittivity and Born charges with their ground state (12 atoms, 135 k-points, 375-point k-mesh for the density and further k-points of its own for the field's response): 5.8 min on 16 vCPUs (AMD EPYC).", "pydefect, finite-size charge corrections, 48 runs: 2 to 7 s each on 4 vCPUs (Intel Xeon), summing to 2.3 min.", "Its runs, timed or not, include those on the perfect crystal, and any on an element, but not those behind its hull of competing phases."]}}